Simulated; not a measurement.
{"material": "amorphous SiO₂/largely crystalline HfO₂ with an oxide layer of 50% Lu and 50% Mo", "family": "dipole layers between amorphous silica and largely crystalline hafnia", "design": {"dopant": "Lu", "codopant": "Mo", "share": 50}, "added_cations_1e14_per_cm2": {"Lu": 3.63, "Mo": 3.63}, "method": "Learned potentials made this structure. NEP89 quenched the two films, and PET-MAD relaxed them, and then, with every mass set to 25 u, melted the middle of the stack at 5000 K, held it at 3200 K for 4.5 ps, cooled it to 1400 K in 9 ps and then to 100 K, and relaxed it. r²SCAN at 500 eV (PAW, Γ point, dipole correction) then relaxed it for up to 12 steps, towards 0.12 eV/Å. Atoms tagged 0 stayed where the potentials put them, and those tagged 2 moved as one body. The undoped stacks' and crystalline oxides' values were calculated beforehand in the DFT code, with the same PAW files. A threshold shift is the vacuum step of a blank, which is the same stack with a layer of HfO₂, less this stack's.", "check_against_measurements": "This method missed its check: for six elements, differences between mean shifts were 0.32 V off, where 0.25 was allowed and predicting no change gives 0.44. That supports a large change's direction, and not its size. The other quantities are unchecked. No measured shift was compared for Lu. No measured shift was compared for Mo.", "limits": "There is no silicon channel, gate metal or fixed charge, and the layer was put at the interface by hand. The potentials have no explicit long-range electrostatics. PET-MAD's energies favour large dipoles more than r²SCAN's do, so it probably exaggerates differences between layers. The slab's free faces can set its gap. The melt's height is fixed by an assumed volume for each oxide, which the added thickness mostly repeats.", "note": "This is one small glass. Its step scatters from glass to glass by 0.6 to 1.2 V, depending on the layer, so only the mean of many is a prediction. A state's shares are as the DFT code divides it among the atoms, and another division would give other shares.", "zero_of_the_shifts": "The blank only adds HfO₂ to HfO₂, which should shift nothing, yet its vacuum step lies 0.26 ± 0.05 V from that of the stack with no layer, for an unknown cause. So the zero of these shifts is unsure by about that much, and those from the blank were mostly more negative than the measured ones. This layer's mean shift is negative from the blank and positive from the stack with no layer, so the calculation doesn't show which way it moves a threshold.", "threshold_shift_of_all_cells_V": {"mean": -0.122, "standard_error": 0.081, "cells": 127, "mean_from_the_stack_with_no_layer": 0.147}, "r2SCAN": {"vacuum_step_hafnia_less_silica_eV": -1.478, "slab_gap_eV": 1.84, "highest_filled_state_shares": {"O": 0.9, "Si": 0.0, "Hf": 0.02, "Mo": 0.0, "Lu": 0.07}, "lowest_empty_state_shares": {"O": 0.36, "Si": 0.0, "Hf": 0.05, "Mo": 0.59, "Lu": 0.0}, "threshold_shift_V": -0.071, "largest_force_left_eV_per_angstrom": 0.619, "dopants": {"Lu": {"effective_coordination_number": 5.01, "oxygen_bond_angstrom": 2.177, "share_of_its_oxygens_on_Si": 0.19, "share_of_its_oxygens_on_Hf": 0.56}, "Mo": {"effective_coordination_number": 4.38, "oxygen_bond_angstrom": 1.814, "share_of_its_oxygens_on_Si": 0.05, "share_of_its_oxygens_on_Hf": 0.63}}, "Si_O_Si_bridges": 45, "oxygens_on_one_Si": 6, "O_O_bonds": 0}, "structure_from_the_learned_potentials": {"cell_angstrom": [10.5, 10.5, 30.0], "elements": "O O Si O O O O O O O Si O O O Si Si O O Si Si O O Si Si O O Si O Si Si O Si Si Si Si Si O Si Si O Si O Si O O O O O Si O O O O O O Si O O O O O O O Si O O Si O O O O O Hf O O Hf O O O O O Hf Hf Hf O Hf O O O O Hf O O O Hf O O Hf Hf O O O O O O O Hf O O O Hf Hf Hf O O O O O O O O Hf O O O Hf Hf Hf O Hf O Hf O O Hf O O O O Hf Hf Hf O O O O Mo O O Lu Lu Mo O O O O O O O O Lu O O Lu O Mo O O O Mo", "tags": "01011101001011010000100101111100011100000000010100001111011111011111100021121221221111222221221111221121121221112112212122112112122221121122122111111111111111111111111111", "positions_angstrom": [[8.918, 8.432, 8.376], [0.788, 1.135, 13.09], [9.775, 1.052, 7.143], [7.762, 10.103, 10.164], [9.462, 8.237, 11.02], [5.445, 0.42, 11.11], [4.837, 8.443, 7.974], [8.102, 8.243, 18.578], [6.283, 1.078, 8.59], [0.777, 1.049, 6.555], [6.914, 9.191, 14.29], [5.702, 6.305, 5.546], [3.348, 1.858, 11.352], [4.816, 6.71, 9.964], [7.134, 6.383, 6.418], [1.188, 10.222, 12.304], [3.78, 4.45, 5.291], [2.109, 9.531, 5.43], [1.842, 8.138, 6.272], [5.511, 2.351, 7.944], [8.176, 8.711, 13.342], [2.535, 3.349, 7.245], [4.111, 5.93, 5.942], [7.793, 3.878, 10.332], [6.579, 3.515, 7.722], [0.372, 8.958, 12.973], [0.454, 1.337, 9.94], [4.236, 4.198, 12.335], [9.5, 8.055, 12.634], [8.339, 8.588, 9.9], [4.159, 5.885, 7.566], [8.142, 3.76, 7.444], [2.794, 3.078, 8.814], [0.393, 2.685, 12.586], [3.039, 3.452, 11.563], [8.866, 4.928, 13.088], [8.94, 2.442, 6.843], [2.239, 0.499, 6.128], [9.228, 8.556, 6.786], [8.087, 7.658, 6.016], [5.133, 6.892, 8.409], [8.111, 5.044, 6.419], [3.501, 2.99, 5.98], [4.367, 2.756, 9.013], [4.866, 2.257, 6.47], [10.385, 2.406, 11.042], [2.849, 6.98, 5.623], [6.49, 4.838, 10.29], [3.508, 9.333, 8.304], [3.264, 0.193, 7.41], [6.653, 6.576, 7.96], [2.259, 8.384, 7.841], [7.206, 7.509, 10.276], [9.55, 6.457, 13.091], [1.751, 3.555, 12.542], [3.805, 0.311, 11.135], [0.204, 7.961, 6.328], [2.623, 4.09, 10.098], [7.36, 2.304, 10.592], [5.971, 6.478, 12.348], [6.22, 0.089, 13.971], [9.868, 3.625, 13.474], [8.663, 4.085, 8.955], [6.717, 0.843, 10.157], [3.493, 9.91, 9.811], [8.613, 4.562, 11.536], [6.183, 6.364, 10.786], [1.76, 1.884, 9.175], [7.52, 4.883, 14.033], [9.102, 10.183, 6.534], [2.8, 1.732, 5.198], [9.939, 0.973, 8.762], [0.005, 8.049, 24.376], [5.345, 10.471, 21.136], [5.542, 1.111, 17.188], [7.004, 2.801, 24.378], [1.747, 5.141, 21.01], [1.757, 4.094, 24.75], [3.504, 1.326, 22.988], [4.479, 7.501, 17.623], [0.003, 9.3, 22.792], [3.504, 2.8, 24.376], [5.146, 6.269, 19.026], [10.372, 9.326, 20.685], [7.135, 5.586, 19.322], [5.159, 5.258, 13.684], [8.755, 1.655, 24.802], [3.504, 6.577, 22.99], [7.006, 6.576, 22.99], [8.753, 9.344, 24.75], [8.755, 5.464, 23.277], [2.418, 9.49, 15.379], [0.005, 6.578, 22.986], [1.753, 1.653, 24.8], [1.842, 1.088, 19.526], [1.759, 2.52, 21.058], [0.285, 7.561, 19.65], [10.486, 3.629, 20.674], [3.505, 8.05, 24.377], [5.254, 1.654, 24.802], [1.815, 10.172, 21.168], [1.546, 3.789, 16.503], [0.004, 1.327, 22.99], [7.713, 9.442, 15.781], [3.597, 10.374, 19.262], [5.255, 6.904, 24.802], [0.027, 2.759, 17.06], [7.004, 9.299, 22.794], [0.004, 4.051, 22.796], [8.991, 0.912, 17.532], [7.138, 9.374, 20.561], [5.136, 1.278, 19.386], [7.006, 8.049, 24.377], [8.637, 7.977, 20.98], [10.467, 5.164, 19.176], [5.25, 4.094, 24.751], [8.751, 4.096, 24.752], [8.225, 6.546, 16.404], [7.005, 1.327, 22.99], [5.524, 8.043, 20.232], [8.757, 6.903, 24.802], [5.254, 0.213, 23.277], [8.77, 10.484, 21.173], [3.337, 5.1, 18.999], [3.504, 4.05, 22.792], [3.496, 3.788, 20.672], [7.041, 3.883, 20.645], [1.753, 0.214, 23.275], [5.318, 2.677, 20.881], [5.254, 5.464, 23.278], [5.254, 9.344, 24.75], [8.753, 0.215, 23.277], [7.004, 4.049, 22.794], [5.465, 5.044, 17.42], [3.78, 9.067, 20.717], [1.752, 9.344, 24.748], [3.196, 1.651, 14.875], [8.817, 5.225, 21.22], [3.504, 9.298, 22.793], [0.004, 2.8, 24.378], [8.896, 6.494, 19.7], [1.754, 5.464, 23.278], [1.753, 6.904, 24.802], [8.696, 2.804, 20.67], [8.718, 3.547, 17.293], [3.768, 6.076, 14.896], [1.951, 0.682, 15.669], [2.162, 0.977, 17.366], [6.691, 2.818, 18.789], [7.154, 4.552, 16.225], [3.429, 4.757, 16.634], [8.573, 8.22, 16.818], [2.789, 7.464, 20.03], [10.238, 8.428, 16.662], [5.115, 5.22, 21.005], [7.283, 2.249, 15.834], [5.825, 8.06, 14.665], [2.844, 10.059, 12.284], [3.487, 2.454, 19.107], [0.262, 1.287, 15.587], [5.367, 1.632, 15.084], [0.472, 2.556, 18.951], [6.918, 0.225, 19.039], [4.03, 8.0, 15.714], [1.852, 6.424, 17.547], [7.442, 1.654, 17.55], [5.206, 3.805, 15.103], [0.76, 10.469, 10.756], [0.318, 10.37, 19.144], [1.631, 6.26, 19.252]]}, "structure_after_r2SCAN": {"cell_angstrom": [10.5, 10.5, 30.0], "elements": "O O Si O O O O O O O Si O O O Si Si O O Si Si O O Si Si O O Si O Si Si O Si Si Si Si Si O Si Si O Si O Si O O O O O Si O O O O O O Si O O O O O O O Si O O Si O O O O O Hf O O Hf O O O O O Hf Hf Hf O Hf O O O O Hf O O O Hf O O Hf Hf O O O O O O O Hf O O O Hf Hf Hf O O O O O O O O Hf O O O Hf Hf Hf O Hf O Hf O O Hf O O O O Hf Hf Hf O O O O Mo O O Lu Lu Mo O O O O O O O O Lu O O Lu O Mo O O O Mo", "tags": "01011101001011010000100101111100011100000000010100001111011111011111100021121221221111222221221111221121121221112112212122112112122221121122122111111111111111111111111111", "positions_angstrom": [[8.918, 8.432, 8.376], [0.819, 1.016, 13.054], [9.775, 1.052, 7.143], [7.849, 10.07, 10.154], [9.706, 8.185, 10.852], [5.57, 0.35, 11.128], [4.837, 8.443, 7.974], [9.56, 7.831, 18.313], [6.283, 1.078, 8.59], [0.777, 1.049, 6.555], [7.861, 9.152, 14.351], [5.702, 6.305, 5.546], [3.474, 1.808, 11.265], [4.913, 6.71, 9.986], [7.134, 6.383, 6.418], [1.364, 10.184, 12.25], [3.78, 4.45, 5.291], [2.109, 9.531, 5.43], [1.842, 8.138, 6.272], [5.511, 2.351, 7.944], [8.651, 8.245, 13.257], [2.535, 3.349, 7.245], [4.111, 5.93, 5.942], [7.85, 3.833, 10.331], [6.579, 3.515, 7.722], [0.723, 8.805, 12.83], [0.523, 1.288, 9.905], [4.485, 4.019, 12.405], [9.954, 7.851, 12.413], [8.434, 8.557, 9.914], [4.159, 5.885, 7.566], [8.142, 3.76, 7.444], [2.794, 3.078, 8.814], [0.597, 2.561, 12.55], [3.241, 3.39, 11.584], [9.297, 4.873, 12.887], [8.94, 2.442, 6.843], [2.239, 0.499, 6.128], [9.228, 8.556, 6.786], [8.087, 7.658, 6.016], [5.133, 6.892, 8.409], [8.111, 5.044, 6.419], [3.501, 2.99, 5.98], [4.367, 2.756, 9.013], [4.866, 2.257, 6.47], [10.534, 2.368, 11.021], [2.849, 6.98, 5.623], [6.566, 4.815, 10.434], [3.508, 9.333, 8.304], [3.264, 0.193, 7.41], [6.653, 6.576, 7.96], [2.259, 8.384, 7.841], [7.338, 7.464, 10.372], [10.168, 6.253, 12.745], [1.97, 3.403, 12.59], [3.939, 0.275, 11.126], [0.204, 7.961, 6.328], [2.696, 4.054, 10.153], [7.423, 2.266, 10.587], [6.031, 6.445, 12.435], [7.596, 0.146, 13.866], [10.118, 3.544, 13.435], [8.663, 4.085, 8.955], [6.796, 0.803, 10.136], [3.566, 9.887, 9.81], [8.833, 4.443, 11.434], [6.25, 6.371, 10.859], [1.792, 1.862, 9.116], [7.993, 4.968, 13.872], [9.102, 10.183, 6.534], [2.8, 1.732, 5.198], [9.939, 0.973, 8.762], [1.751, 7.946, 24.338], [7.043, 10.39, 21.118], [7.139, 0.965, 17.227], [8.75, 2.698, 24.341], [3.427, 5.057, 20.992], [3.503, 3.991, 24.713], [5.25, 1.223, 22.951], [6.116, 7.592, 17.945], [1.749, 9.197, 22.755], [5.251, 2.697, 24.339], [6.878, 6.174, 19.029], [12.098, 9.256, 20.618], [8.844, 5.388, 19.279], [5.784, 4.896, 13.645], [10.501, 1.552, 24.765], [5.25, 6.474, 22.953], [8.752, 6.473, 22.953], [10.499, 9.241, 24.713], [10.501, 5.361, 23.24], [3.517, 9.108, 15.674], [1.752, 6.475, 22.949], [3.5, 1.55, 24.763], [3.539, 1.021, 19.436], [3.491, 2.452, 20.969], [1.943, 7.478, 19.548], [12.182, 3.535, 20.631], [5.251, 7.947, 24.34], [7.0, 1.551, 24.764], [3.516, 10.14, 21.12], [2.969, 3.645, 16.423], [1.75, 1.224, 22.952], [8.983, 9.24, 15.65], [5.288, 10.304, 19.235], [7.001, 6.801, 24.765], [1.512, 2.574, 17.01], [8.75, 9.196, 22.756], [1.75, 3.948, 22.758], [10.543, 0.828, 17.374], [8.819, 9.297, 20.555], [6.846, 1.153, 19.36], [8.752, 7.946, 24.34], [10.328, 7.916, 20.787], [12.198, 5.069, 19.115], [6.996, 3.992, 24.714], [10.497, 3.993, 24.715], [9.545, 6.301, 15.938], [8.751, 1.224, 22.953], [7.233, 7.918, 20.354], [10.503, 6.8, 24.765], [7.0, 0.11, 23.24], [10.507, 10.382, 21.136], [5.037, 5.049, 19.086], [5.25, 3.947, 22.755], [5.237, 3.671, 20.654], [8.752, 3.764, 20.62], [3.499, 0.111, 23.238], [7.02, 2.57, 20.86], [7.0, 5.361, 23.241], [7.0, 9.241, 24.713], [10.499, 0.112, 23.24], [8.75, 3.946, 22.757], [7.014, 5.042, 17.34], [5.502, 8.973, 20.673], [3.499, 9.241, 24.711], [4.601, 1.001, 14.547], [10.568, 5.152, 21.159], [5.251, 9.195, 22.756], [1.751, 2.697, 24.341], [10.573, 6.38, 19.585], [3.5, 5.361, 23.241], [3.499, 6.801, 24.765], [10.408, 2.7, 20.67], [10.194, 3.394, 17.104], [4.948, 5.796, 15.168], [3.391, 0.368, 15.668], [3.85, 0.948, 17.265], [8.379, 2.69, 18.759], [8.44, 4.392, 15.983], [4.911, 4.351, 16.817], [9.897, 7.923, 16.535], [4.336, 7.406, 20.208], [11.552, 8.163, 16.352], [6.862, 5.112, 20.999], [8.65, 2.166, 15.693], [6.574, 8.419, 14.954], [3.008, 10.063, 12.302], [5.218, 2.422, 18.995], [1.794, 1.117, 15.489], [6.66, 1.404, 15.178], [2.083, 2.446, 18.898], [8.604, 0.093, 19.022], [5.092, 7.683, 16.151], [3.622, 6.348, 17.609], [9.005, 1.61, 17.406], [6.208, 3.489, 15.181], [0.915, 10.434, 10.703], [2.048, 10.258, 19.046], [3.309, 6.181, 19.334]]}, "run_times": ["melt and quench of 2 cells with the learned potential PET-MAD, 64 runs (170 atoms): 2,502 to 6,261 s each on 4 vCPUs (AMD EPYC, Intel Xeon).", "r²SCAN relaxation, 128 runs (170 atoms): 121 to 1,230 s each on 16 vCPUs (AMD EPYC, Intel Xeon).", "HSE06 single point, 4 runs (170 atoms): 420 to 879 s each on 16 vCPUs (AMD EPYC)."]}